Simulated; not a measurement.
{"formula": "La4Ti5Si4O22", "space_group": "C2/m", "property": "surface energy and band edges", "of": {"face": "(0 0 1)", "terminations": ["half a plane of O, with 2 O at 0.63 Å and 2 La at 1.38 Å beneath it as cut", "half a plane of O, with 2 O at 1.18 Å and 4 Ti at 1.44 Å beneath it as cut"]}, "method": {"name": "r²SCAN+U (U = 1.4 eV on Ti) on a slab", "program": "dft"}, "notes": ["The cut leaves half of one plane on each side, and a face that ends in a whole plane can have very different values.", "The cut breaks 10.3 La–O (2.46 to 2.67 Å) and 10.3 Ti–O (2.00 to 2.07 Å) bonds per nm², for the two new faces together.", "The slab's two sides differ, so its energy and stress are their means, and any pair of numbers is in the order of the terminations.", "With a U, the d or f electrons at a face may have several states, and no other was sought.", "The slab is bare and stoichiometric. A learned potential (PET-OMat) chose its cut.", "The remaining notes are on the crystal's structure and ground state.", "r²SCAN+U can choose the wrong magnetic order, or give one to a crystal that really has none.", "A U can give moments to a compound with one d electron that really has none, as it does the metal SrVO₃, and VO₂, whose ions really pair."], "caution": "Some of these results are doubtful; see the notes after them.", "values": {"mean_surface_energy_J_per_m2": null, "ionisation_energy_eV": null, "electron_affinity_eV": null}, "structure": {"cell": {"a": 13.616, "b": 5.727, "c": 11.164, "beta": 100.71}, "sites": [["La", "4i", 0.1432, 0, 0.2585], ["La", "4i", 0.4298, 0, 0.2544], ["Ti", "2a", 0, 0, 0], ["Ti", "2b", 0, 0.5, 0], ["Ti", "2c", 0, 0, 0.5], ["Ti", "4e", 0.25, 0.25, 0], ["Si", "4i", 0.2038, 0, 0.7294], ["Si", "4i", 0.3608, 0, 0.544], ["O", "4i", 0.0901, 0, 0.6584], ["O", "4i", 0.1498, 0, 0.0214], ["O", "4i", 0.2806, 0, 0.6356], ["O", "4i", 0.3116, 0, 0.4031], ["O", "4i", 0.3592, 0, 0.0262], ["O", "8j", 0.0218, 0.2563, 0.1311], ["O", "8j", 0.0709, 0.2683, 0.4131], ["O", "8j", 0.2245, 0.2347, 0.8117]], "relaxed_in": "r²SCAN+U (U = 1.4 eV on Ti)", "starting_structure": "a calculated one from the Materials Project", "slab": {"atoms": 70, "thickness_A": 21.9, "surface_cell": {"a": 5.73, "b": 7.39, "gamma": 67.2}}}, "ground_state": {"method": "r²SCAN+U", "program": "dft", "energy_above_hull_meV_per_atom": 0, "magnetic_order": "ferrimagnetic", "kind_of_order_is_decided_in_this_method": false}, "notes_on_the_results": {"notes": ["Those differ slightly, which adds to the error of any difference between the runs, and can by itself fail a check.", "As cut, the slab seems to have an electric field inside, from a polar cut or from charge that passes between its sides, and it wasn't relaxed. Another termination of this face needn't have one. Such a field tilts a slab's levels, and makes its energy depend on its thickness. So its figures are unreliable, and none is given as a value.", "The remaining notes are on the crystal's structure and ground state.", "The magnetic order is undecided, since the lowest states are too close to rank with confidence."], "on_the_method": {"known_error": "None applies, since it gives no value."}}, "run_times": {"this_property": ["The learned potential PET-OMat, first guess at the structure, which DFT may not use (35 atoms): 9 s on 4 vCPUs (Intel Xeon).", "The learned potential PET-OMat, screening and relaxations of candidate slabs, 6 runs: from 11 s (at most 96 atoms) to 15 min (at most 200 atoms, 8 faces) on 16 vCPUs, summing to 46 min.", "r²SCAN+U single point, with its SCF unconverged, 2 runs (105 atoms, 15 k-points, spin-polarised, cell with vacuum): 40 to 65 min each on 32 vCPUs (AMD EPYC).", "r²SCAN+U single point, out of memory (105 atoms, 15 k-points, spin-polarised, cell with vacuum): 10 s on 32 vCPUs (AMD EPYC).", "r²SCAN+U single point, 13 runs (spin-polarised): from 41 s (35 atoms, 90 k-points) to 31 min (70 atoms, 80 k-points, cell with vacuum) on 16 vCPUs (AMD EPYC), summing to 1.7 h.", "r²SCAN+U single point (105 atoms, 50 k-points, spin-polarised, cell with vacuum): 18 min on 32 vCPUs (AMD EPYC).", "r²SCAN+U relaxation in a fixed cell, 2 runs (spin-polarised): 4.0 min (35 atoms, 108 k-points, 6 steps) and 67 min (140 atoms, 4 k-points, cell with vacuum, 26 steps) on 16 vCPUs.", "r²SCAN+U relaxation in a fixed cell (210 atoms, 4 k-points, spin-polarised, cell with vacuum, 14 steps): 15 min on 32 vCPUs (AMD EPYC).", "r²SCAN+U single point with band energies (210 atoms, 9 k-points, bands at 14 k-points, spin-polarised, cell with vacuum): 18 min on 32 vCPUs (AMD EPYC).", "r²SCAN+U single point with band energies, 2 runs (35 atoms, bands at 1 k-point, spin-polarised): 18 s (18 k-points) and 33 s (48 k-points) on 16 vCPUs (AMD EPYC).", "HSE06 single point with band energies, 2 runs (35 atoms, 18 k-points, bands at 2 k-points, spin-polarised): 19 to 23 min each on 16 vCPUs (AMD EPYC).", "PBEsol+U single point, 2 runs (35 atoms, 6 k-points, spin-polarised): 18 to 30 s each on 4 vCPUs (AMD EPYC).", "PBEsol+U search for the lowest filling of the orbitals (35 atoms, 6 k-points, spin-polarised, light settings): 3.5 min on 4 vCPUs (AMD EPYC).", "HSE06 single point (140 atoms, 4 k-points, spin-polarised, cell with vacuum): 18 h on 32 vCPUs (Intel Xeon).", "r²SCAN+U single point, 2 runs (105 atoms, spin-polarised, cell with vacuum): 32 min (15 k-points) and 78 min (50 k-points) on 32 vCPUs.", "Together these used 793 vCPU-hours.", "These runs were for 6 cuts of its faces together."]}}